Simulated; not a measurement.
{"formula": "CPO2NF2", "space_group": "I-4", "property": "spin–orbit splittings at the band edges", "method": {"name": "r²SCAN with spin–orbit coupling", "program": "dft", "known_error": "In our tests on 11 semiconductors with no atom heavier than tellurium, r²SCAN's split-off energies were typically 5% under the measured ones (in Carrier and Wei, arXiv:cond-mat/0403409), while its gaps are usually too narrow, and its spin splittings have had only one test against measurement (Sakano et al., arXiv:1205.3005)."}, "notes": ["The bands, and so the gap, were made self-consistent with spin–orbit coupling, with no atom moved.", "Coordinates of k are in the reciprocal axes of the conventional cell.", "The remaining notes are on the crystal's structure and ground state.", "In a crystal of molecules, the gap in r²SCAN+rVV10 was typically 35 to 45% narrower than by G₀W₀ in our tests."], "structure": {"cell": {"a": 12.607, "c": 4.859}, "sites": [["C", "8g", 0.1026, 0.1394, 0.2441], ["P", "8g", 0.1643, 0.3359, 0.2692], ["O", "8g", 0.0483, 0.8896, 0.7557], ["O", "8g", 0.1752, 0.777, 0.2876], ["N", "8g", 0.086, 0.2346, 0.2384], ["F", "8g", 0.0817, 0.6074, 0.4111], ["F", "8g", 0.1181, 0.6396, 0.9455]], "relaxed_in": "r²SCAN+rVV10", "starting_structure": "a measured one from the Crystallography Open Database"}, "values": {"r²SCAN_gap_without_the_coupling_eV": 6.61, "r²SCAN_gap_with_the_coupling_eV": 6.61, "valence_top_at": "zone-boundary point k = (1, 0, 0)", "conduction_bottom_at": "zone-boundary point k = (0.5, 0.5, 0)", "valence_spin_splitting_meV": 0, "valence_spin_splitting_coefficient_α_eV_Å": "under 0.05", "conduction_spin_splitting_meV": 0, "conduction_spin_splitting_coefficient_α_eV_Å": "under 0.05"}, "ground_state": {"method": "r²SCAN+rVV10", "program": "dft", "energy_above_hull_meV_per_atom": 102, "magnetic_order": "none"}, "notes_on_the_results": {"notes": ["Without the coupling, neither edge is a threefold level that lies clear of the other bands, so no split-off energy is given.", "Spins at the valence edge: the band's two branches lie within 1 meV of each other. Near the zone-boundary point k = (1, 0, 0) they have no splitting that is linear in k, or one with a coefficient under 0.05 eV Å.", "Spins at the conduction edge: the band's two branches lie within 1 meV of each other. Near the zone-boundary point k = (0.5, 0.5, 0) they have no splitting that is linear in k, or one with a coefficient under 0.05 eV Å.", "The remaining notes are on the crystal's structure and ground state.", "Its volume ends 8% smaller than in the measured structure from which it began. The calculation leaves out thermal and zero-point expansion."]}, "run_times": {"this_property": ["r²SCAN single point (28 atoms, 24 k-points): 13 s on 4 vCPUs (AMD EPYC).", "r²SCAN single point (28 atoms, 160 k-points): 12 s on 16 vCPUs (AMD EPYC).", "r²SCAN single point with band energies, 2 runs (28 atoms, 24 k-points): 8 s (bands at 28 k-points) and 21 s (bands at 36 k-points) on 16 vCPUs.", "r²SCAN+SOC single point with band energies (28 atoms, 24 k-points, with a search for the band edges over many further k-points): 56 s on 16 vCPUs (AMD EPYC).", "Together these used 27 vCPU-minutes."]}}